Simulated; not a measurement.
{"formula": "CaCo2B6", "space_group": "Immm", "property": "electric field gradients and quadrupole couplings", "method": {"name": "r²SCAN", "program": "dft", "known_error": "In our tests on 74 crystals, 83 quadrupole couplings of various elements lay typically 10% from the measured ones, and within 25% four times in five, though small ones can be far off."}, "notes": ["The gradients are for atoms at rest. Vzz is the tensor's principal value of largest size. A coupling is the size of eQVzz/h, for the isotope's tabulated quadrupole moment Q (Stone, IAEA, INDC(NDS)-0833, 2021). A site's number counts its element's sites in the structure's order.", "The remaining notes are on the crystal's structure and ground state.", "r²SCAN puts the magnetic metals Cr, Fe and Co too low in energy beside many of their compounds, so one that has been made can seem unstable, most of all where that element is among its competing phases."], "caution": "Some of these results are doubtful; see the notes after them.", "structure": {"cell": {"a": 3.096, "b": 6.206, "c": 8.21}, "sites": [["Ca", "2a", 0, 0, 0], ["Co", "4j", 0.5, 0, 0.3405], ["B", "4h", 0, 0.14, 0.5], ["B", "8l", 0, 0.2345, 0.3047]], "relaxed_in": "r²SCAN", "starting_structure": "a calculated one from the Open Quantum Materials Database"}, "values": {"sites": {"Ca": {"Vzz_1e21_V_per_m2": -0.45, "asymmetry": 0.88, "isotope": "43Ca", "quadrupole_coupling_size_MHz": 0.443, "highest_NQR_line_MHz": 0.087}, "Co": {"Vzz_1e21_V_per_m2": -2.6, "asymmetry": 0.61, "isotope": "59Co", "quadrupole_coupling_size_MHz": 26.4, "highest_NQR_line_MHz": 5.43}, "B1": {"Vzz_1e21_V_per_m2": 1.27, "asymmetry": 0.4, "Vzz_axis": "along a", "isotope": "11B", "quadrupole_coupling_size_MHz": 1.25, "highest_NQR_line_MHz": 0.642}, "B2": {"Vzz_1e21_V_per_m2": 1.15, "asymmetry": 0.59, "Vzz_axis": "at 77° to its shortest bond (to B)", "isotope": "11B", "quadrupole_coupling_size_MHz": 1.13, "highest_NQR_line_MHz": 0.597}}}, "ground_state": {"method": "r²SCAN", "program": "dft", "energy_above_hull_meV_per_atom": 49, "magnetic_order": "none"}, "notes_on_the_results": {"notes": ["By Löwdin's projections, B1's p orbital along the axis of Vzz holds 0.83 electrons, and the two across it 0.92 each on average; B2's p orbital along the axis of Vzz holds 0.78 electrons, and the two across it 0.90 each on average. These counts move charge from anions to cations, so they compare only between sites with like neighbours, and to about 0.03 electron. In our tests an imbalance of under 0.2 electron followed the gradient poorly.", "At Ca and Co, a coarser mesh of k-points may change the gradient by up to a quarter, or by 0.04 × 10²¹ V/m² where it is small.", "Where the asymmetry is near 1, Vzz's sign and axis say little."]}, "run_times": {"this_property": ["r²SCAN single point with electric field gradients, 2 runs (9 atoms): 9 s (2,304 k-points) and 10 s (5,400 k-points) on 16 vCPUs (AMD EPYC).", "r²SCAN single point (9 atoms, 1,152 k-points): 18 s on 4 vCPUs (AMD EPYC).", "Together these used 6.3 vCPU-minutes."]}}